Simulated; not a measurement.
{"formula": "Pt2CoGa", "space_group": "I4/mmm", "property": "magnetic moments under pressure", "method": {"name": "r²SCAN, from cells of slightly less and more volume with the shape and atoms relaxed, at 0 K", "program": "dft", "known_error": "In our tests of r²SCAN on three strongly magnetic metals, the net moment's fall with pressure was within 12% of the measured one in two of them, but three times too small in YFe₂, and in 29 crystals whose d ln m/d ln V was 1 or more, another meta-GGA found no magnetic order in half, and typically differed by a factor of two in the rest."}, "notes": ["The values leave out spin–orbit coupling.", "The remaining notes are on the crystal's structure and ground state.", "r²SCAN puts the magnetic metals Cr, Fe and Co too low in energy beside many of their compounds, so one that has been made can seem unstable, most of all where that element is among its competing phases.", "r²SCAN can give a metal moments that are too large, or that the real one lacks, and can choose the wrong order."], "values": {"log_moment_slope_with_log_volume": 0.53, "hydrostatic_bulk_modulus_GPa": 212}, "structure": {"cell": {"a": 3.925, "c": 7.243}, "sites": [["Pt", "4d", 0, 0.5, 0.25], ["Co", "2a", 0, 0, 0], ["Ga", "2b", 0, 0, 0.5]], "relaxed_in": "r²SCAN", "starting_structure": "a calculated one from the Alexandria database"}, "ground_state": {"method": "r²SCAN", "program": "dft", "energy_above_hull_meV_per_atom": 2, "magnetic_order": "ferromagnetic"}, "notes_on_the_results": {"notes": ["With 2% less and more volume (steps of 0.02 in ln V), and the shape and atoms relaxed, in the same magnetic order, the pressure changes by +4.47 and −4.03 GPa, which is a bulk modulus of 212 GPa. Each 1% of volume changes a by 0.32% and c by 0.35%.", "The integral of the spin density's size, which is 0.65 μB per atom, changes by −1.06% when squeezed and by +1.07% when stretched, so d ln m/d ln V is 0.53. The net moment changes by −0.020 and +0.021 μB per formula unit."]}, "run_times": {"this_property": ["r²SCAN relaxation in a fixed cell, 5 runs (4 atoms, 3,888 k-points, spin-polarised, 1 step): 9 to 14 s each on 16 vCPUs (AMD EPYC), summing to 56 s."]}}